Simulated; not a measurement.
{"material": "amorphous SiO₂/largely crystalline HfO₂ with an oxide layer of 75% P and 25% Nd", "family": "dipole layers between amorphous silica and largely crystalline hafnia", "design": {"dopant": "P", "codopant": "Nd", "share": 25}, "added_cations_1e14_per_cm2": {"Nd": 1.81, "P": 5.44}, "method": "Learned potentials made this structure. NEP89 quenched the two films, and PET-MAD relaxed them, and then, with every mass set to 25 u, melted the middle of the stack at 5000 K, held it at 3200 K for 4.5 ps, cooled it to 1400 K in 9 ps and then to 100 K, and relaxed it. r²SCAN in our DFT code at 500 eV (PAW, Γ point, dipole correction) then relaxed it for up to 12 steps, towards 0.12 eV/Å. Atoms tagged 0 stayed where the potentials put them, and those tagged 2 moved as one body. The undoped stacks' and crystalline oxides' values were calculated beforehand in our DFT code, with the same PAW files. A threshold shift is the vacuum step of a blank, which is the same stack with a layer of HfO₂, less this stack's. The learned potential is poor for open 4f shells, so it melted La in place of Nd, and only the DFT relaxation tells the two apart. There Nd is trivalent, with its 4f electrons held in the core, so their levels are left out of the gap. In trials with P alone, no chain of bonds joined the silica to the hafnia in 3 of 16 cells. The shift of such a cell is that of two separate faces with the oxide between them, and not of a bonded gate stack.", "check_against_measurements": "This method missed its check: for six elements, differences between mean shifts were 0.32 V off, where 0.25 was allowed and predicting no change gives 0.44. That supports a large change's direction, and not its size. The other quantities are unchecked. No measured shift was compared for Nd. No measured shift was compared for P.", "limits": "There is no silicon channel, gate metal or fixed charge, and the layer was put at the interface by hand. The potentials have no explicit long-range electrostatics. PET-MAD's energies favour large dipoles more than r²SCAN's do, so it probably exaggerates differences between layers. The slab's free faces can set its gap. The melt's height is fixed by an assumed volume for each oxide, which the added thickness mostly repeats.", "note": "This is one small glass. Its step scatters from glass to glass by 0.6 to 1.2 V, depending on the layer, so only the mean of many is a prediction. A state's shares are as our DFT code divides it among the atoms, and another division would give other shares.", "caution": "Some of these results are doubtful; see the notes after them.", "zero_of_the_shifts": "The blank only adds HfO₂ to HfO₂, which should shift nothing, yet its vacuum step lies 0.26 ± 0.05 V from that of the stack with no layer, for an unknown cause. So the zero of these shifts is unsure by about that much, and those from the blank were mostly more negative than the measured ones.", "threshold_shift_of_all_cells_V": {"mean": -0.706, "standard_error": 0.099, "cells": 126, "mean_from_the_stack_with_no_layer": -0.432}, "r2SCAN": {"vacuum_step_hafnia_less_silica_eV": 0.574, "slab_gap_eV": 3.207, "highest_filled_state_shares": {"Si": 0.0, "O": 0.95, "Hf": 0.05, "P": 0.0, "Nd": 0.0}, "lowest_empty_state_shares": {"Si": 0.34, "O": 0.65, "Hf": 0.01, "P": 0.0, "Nd": 0.0}, "threshold_shift_V": -2.357, "largest_force_left_eV_per_angstrom": 0.115, "dopants": {"Nd": {"effective_coordination_number": 4.97, "oxygen_bond_angstrom": 2.356, "share_of_its_oxygens_on_Si": 0.33, "share_of_its_oxygens_on_Hf": 0.22}, "P": {"effective_coordination_number": 3.89, "oxygen_bond_angstrom": 1.535, "share_of_its_oxygens_on_Si": 0.09, "share_of_its_oxygens_on_Hf": 0.64}}, "Si_O_Si_bridges": 45, "oxygens_on_one_Si": 5, "O_O_bonds": 0}, "structure_from_the_learned_potentials": {"cell_angstrom": [10.5, 10.5, 30.0], "elements": "Si Si Si O O Si O Si O O O O O Si O Si O Si O O O Si O O Si O O O O O Si Si Si O Si Si O Si O O O O Si O Si O O O O O Si Si O O O Si Si O O O Si O O Si O O O O O O O O O O Hf O Hf Hf Hf O O Hf O O O O O O Hf Hf O Hf Hf O O Hf Hf O O Hf Hf Hf O O O Hf O Hf O Hf Hf O O O O O Hf O O Hf O O O O O O O O O O Hf O O O O O Hf O O Hf O O O Hf O O P P O O O O O O O O O O O P O O O P O P O Nd P Nd", "tags": "01111111100001010101110111110010001100111110011111000000000100001001011121112222112112211221212212122121211122121112112211112121121122212122222111111111111111111111111111", "positions_angstrom": [[6.223, 4.49, 6.452], [6.189, 4.377, 9.532], [8.416, 2.497, 10.433], [3.446, 2.927, 11.884], [9.972, 9.421, 11.71], [1.693, 5.961, 10.107], [0.96, 5.076, 9.037], [0.106, 10.264, 13.001], [0.64, 7.283, 10.671], [4.187, 0.811, 5.801], [7.568, 8.087, 5.903], [6.368, 3.982, 7.98], [7.666, 4.291, 5.704], [5.768, 8.356, 12.678], [9.73, 7.758, 7.384], [4.226, 1.536, 11.815], [4.166, 2.169, 7.996], [6.952, 0.575, 11.996], [9.373, 4.705, 7.638], [8.287, 1.564, 11.806], [3.366, 0.565, 12.762], [2.845, 9.556, 12.581], [4.89, 8.663, 6.256], [1.459, 9.42, 13.411], [9.689, 7.839, 11.479], [6.829, 5.809, 9.797], [8.445, 7.585, 10.509], [6.9, 10.36, 10.553], [3.679, 10.112, 8.095], [10.27, 10.38, 7.112], [7.503, 0.181, 9.106], [9.988, 9.17, 8.126], [6.169, 7.696, 6.712], [6.127, 0.39, 8.277], [6.883, 7.395, 9.892], [3.867, 4.443, 11.452], [9.416, 6.224, 5.355], [9.2, 7.764, 5.849], [9.72, 3.423, 10.063], [2.367, 5.104, 11.232], [4.087, 8.582, 12.891], [0.45, 1.283, 12.851], [1.802, 8.407, 9.921], [8.571, 9.499, 8.803], [10.389, 3.931, 8.651], [5.921, 7.953, 11.071], [8.388, 1.522, 9.132], [7.052, 3.352, 10.437], [2.667, 7.112, 9.467], [6.658, 9.763, 12.931], [9.216, 4.729, 6.008], [3.746, 9.859, 6.475], [6.428, 7.874, 8.336], [5.076, 3.48, 5.846], [2.205, 9.547, 5.934], [0.645, 10.102, 5.779], [0.906, 2.618, 6.109], [0.977, 9.071, 8.746], [0.717, 1.18, 5.307], [4.639, 4.353, 10.013], [3.995, 2.358, 6.375], [5.842, 6.102, 6.414], [2.51, 2.918, 5.983], [4.596, 0.791, 8.758], [4.293, 0.935, 10.311], [0.59, 2.769, 7.729], [10.373, 3.712, 5.432], [2.43, 9.362, 10.998], [10.183, 8.895, 5.083], [6.037, 7.276, 13.775], [5.752, 1.614, 12.328], [4.628, 5.208, 12.571], [9.831, 4.603, 23.094], [1.119, 6.011, 21.26], [6.455, 5.029, 17.392], [2.936, 7.576, 16.088], [1.082, 0.468, 23.387], [6.331, 8.376, 24.484], [2.827, 3.13, 24.487], [6.331, 9.85, 23.095], [10.43, 5.061, 19.3], [9.861, 1.41, 20.811], [6.33, 1.878, 22.902], [8.358, 2.242, 17.481], [4.642, 5.815, 21.251], [4.579, 1.833, 24.86], [1.081, 1.838, 24.86], [4.845, 8.739, 20.573], [6.351, 2.11, 20.69], [9.831, 3.132, 24.487], [2.832, 9.853, 23.101], [8.916, 3.614, 18.88], [6.328, 3.128, 24.486], [0.865, 4.72, 16.791], [1.081, 7.086, 24.86], [9.834, 8.381, 24.488], [2.593, 3.826, 17.146], [2.831, 1.88, 22.901], [6.504, 3.641, 19.014], [4.581, 0.466, 23.386], [4.578, 5.715, 23.38], [10.279, 6.249, 17.249], [6.334, 7.126, 22.898], [1.583, 2.057, 16.731], [8.077, 1.833, 24.858], [0.87, 0.663, 17.921], [6.649, 9.037, 17.902], [5.994, 7.262, 20.786], [8.082, 7.083, 24.853], [1.08, 5.72, 23.384], [4.399, 10.116, 19.34], [1.077, 4.28, 24.913], [8.004, 0.494, 21.191], [2.553, 0.54, 19.161], [5.987, 6.147, 19.083], [4.579, 4.274, 24.908], [7.923, 9.741, 19.507], [6.255, 0.613, 19.276], [9.837, 1.882, 22.903], [2.832, 8.379, 24.486], [1.723, 9.656, 16.892], [3.407, 2.945, 18.899], [9.808, 10.369, 19.357], [6.852, 3.449, 15.936], [8.079, 4.276, 24.909], [8.349, 2.946, 20.669], [9.833, 9.853, 23.1], [4.464, 0.757, 21.096], [7.792, 9.048, 15.668], [6.33, 4.6, 23.094], [4.485, 4.661, 19.599], [2.978, 3.99, 15.211], [4.582, 7.081, 24.853], [2.83, 7.13, 22.9], [9.842, 7.132, 22.901], [10.438, 2.287, 19.054], [8.08, 5.715, 23.382], [1.178, 0.853, 21.303], [2.828, 4.602, 23.098], [8.081, 0.465, 23.387], [4.583, 9.523, 24.911], [8.079, 9.525, 24.912], [1.083, 9.528, 24.917], [2.838, 2.028, 20.706], [9.266, 2.899, 15.219], [10.455, 4.846, 13.604], [0.232, 6.304, 13.89], [8.714, 10.31, 15.5], [2.44, 5.254, 19.216], [9.681, 0.036, 16.604], [3.506, 8.614, 18.267], [1.222, 7.488, 17.929], [10.205, 6.754, 15.285], [7.781, 8.123, 20.492], [7.671, 1.004, 15.424], [1.409, 3.583, 20.791], [4.706, 3.218, 21.008], [9.388, 10.077, 14.146], [9.729, 7.09, 12.893], [8.06, 2.518, 16.002], [1.666, 6.674, 13.637], [4.464, 4.839, 17.367], [8.52, 5.128, 17.593], [7.448, 8.133, 16.961], [8.781, 7.865, 17.643], [1.245, 4.997, 20.186], [6.702, 6.913, 16.466], [3.993, 6.22, 14.48], [2.372, 8.308, 17.273], [1.022, 2.959, 14.353]]}, "structure_after_r2SCAN": {"cell_angstrom": [10.5, 10.5, 30.0], "elements": "Si Si Si O O Si O Si O O O O O Si O Si O Si O O O Si O O Si O O O O O Si Si Si O Si Si O Si O O O O Si O Si O O O O O Si Si O O O Si Si O O O Si O O Si O O O O O O O O O O Hf O Hf Hf Hf O O Hf O O O O O O Hf Hf O Hf Hf O O Hf Hf O O Hf Hf Hf O O O Hf O Hf O Hf Hf O O O O O Hf O O Hf O O O O O O O O O O Hf O O O O O Hf O O Hf O O O Hf O O P P O O O O O O O O O O O P O O O P O P O Nd P Nd", "tags": "01111111100001010101110111110010001100111110011111000000000100001001011121112222112112211221212212122121211122121112112211112121121122212122222111111111111111111111111111", "positions_angstrom": [[6.223, 4.49, 6.452], [6.219, 4.347, 9.535], [8.463, 2.487, 10.432], [3.517, 2.917, 11.943], [10.136, 9.342, 11.594], [1.781, 5.939, 9.986], [0.983, 5.078, 8.945], [0.302, 10.218, 12.86], [0.762, 7.234, 10.586], [4.187, 0.811, 5.801], [7.568, 8.087, 5.903], [6.368, 3.982, 7.98], [7.666, 4.291, 5.704], [5.925, 8.331, 12.667], [9.73, 7.758, 7.384], [4.307, 1.526, 11.833], [4.166, 2.169, 7.996], [7.04, 0.576, 12.012], [9.373, 4.705, 7.638], [8.373, 1.557, 11.799], [3.487, 0.498, 12.745], [3.001, 9.477, 12.524], [4.89, 8.663, 6.256], [1.604, 9.326, 13.319], [9.826, 7.756, 11.431], [6.828, 5.793, 9.78], [8.572, 7.493, 10.459], [6.933, 10.406, 10.554], [3.679, 10.112, 8.095], [10.27, 10.38, 7.112], [7.512, 0.199, 9.099], [9.988, 9.17, 8.126], [6.169, 7.696, 6.712], [6.127, 0.39, 8.277], [6.972, 7.372, 9.869], [3.912, 4.406, 11.376], [9.416, 6.224, 5.355], [9.2, 7.764, 5.849], [9.756, 3.427, 10.065], [2.423, 5.035, 11.086], [4.259, 8.543, 12.854], [0.69, 1.222, 12.695], [1.889, 8.384, 9.849], [8.571, 9.499, 8.803], [10.389, 3.931, 8.651], [6.067, 7.985, 11.047], [8.411, 1.534, 9.109], [7.102, 3.343, 10.436], [2.733, 7.096, 9.319], [6.791, 9.752, 12.928], [9.216, 4.729, 6.008], [3.746, 9.859, 6.475], [6.428, 7.874, 8.336], [5.076, 3.48, 5.846], [2.205, 9.547, 5.934], [0.645, 10.102, 5.779], [0.906, 2.618, 6.109], [0.977, 9.071, 8.746], [0.717, 1.18, 5.307], [4.661, 4.222, 9.938], [3.995, 2.358, 6.375], [5.842, 6.102, 6.414], [2.51, 2.918, 5.983], [4.596, 0.791, 8.758], [4.335, 0.969, 10.31], [0.59, 2.769, 7.729], [10.373, 3.712, 5.432], [2.598, 9.283, 10.925], [10.183, 8.895, 5.083], [6.237, 7.217, 13.714], [5.834, 1.609, 12.339], [4.735, 5.263, 12.366], [10.372, 4.461, 22.907], [1.69, 5.909, 21.068], [6.928, 4.916, 17.228], [3.31, 7.467, 15.907], [1.623, 0.326, 23.2], [6.872, 8.234, 24.297], [3.368, 2.988, 24.299], [6.872, 9.708, 22.908], [10.923, 4.974, 19.162], [10.382, 1.284, 20.635], [6.871, 1.736, 22.714], [8.836, 2.178, 17.323], [5.161, 5.68, 21.064], [5.12, 1.691, 24.672], [1.622, 1.696, 24.672], [5.349, 8.606, 20.367], [6.852, 1.987, 20.512], [10.372, 2.99, 24.299], [3.373, 9.711, 22.914], [9.452, 3.516, 18.722], [6.869, 2.986, 24.299], [1.292, 4.629, 16.639], [1.622, 6.944, 24.673], [10.375, 8.239, 24.301], [3.047, 3.733, 16.988], [3.372, 1.738, 22.714], [6.951, 3.534, 18.862], [5.122, 0.324, 23.199], [5.119, 5.573, 23.192], [10.731, 6.167, 17.134], [6.875, 6.984, 22.71], [2.013, 1.974, 16.517], [8.618, 1.691, 24.67], [1.374, 0.56, 17.76], [7.052, 8.904, 17.79], [6.496, 7.136, 20.606], [8.623, 6.941, 24.666], [1.621, 5.578, 23.196], [4.945, 9.986, 19.126], [1.618, 4.138, 24.726], [8.541, 0.349, 21.006], [3.067, 0.425, 18.941], [6.466, 6.032, 18.901], [5.12, 4.132, 24.72], [8.455, 9.6, 19.334], [6.801, 0.5, 19.095], [10.378, 1.74, 22.716], [3.372, 8.237, 24.299], [2.163, 9.564, 16.685], [3.893, 2.824, 18.702], [10.332, 10.266, 19.152], [7.302, 3.359, 15.763], [8.62, 4.134, 24.722], [8.854, 2.822, 20.479], [10.374, 9.711, 22.912], [4.988, 0.624, 20.875], [8.157, 8.942, 15.553], [6.871, 4.458, 22.907], [4.998, 4.52, 19.433], [3.349, 3.936, 15.026], [5.123, 6.939, 24.666], [3.37, 6.988, 22.712], [10.382, 6.99, 22.713], [10.964, 2.194, 18.879], [8.62, 5.573, 23.195], [1.7, 0.728, 21.104], [3.369, 4.46, 22.911], [8.622, 0.323, 23.199], [5.124, 9.381, 24.724], [8.62, 9.383, 24.725], [1.624, 9.386, 24.729], [3.348, 1.885, 20.52], [9.669, 2.691, 15.008], [10.844, 4.738, 13.524], [0.566, 6.209, 13.776], [9.05, 10.219, 15.384], [2.927, 5.121, 18.98], [10.096, -0.071, 16.411], [3.989, 8.537, 18.027], [1.676, 7.421, 17.803], [10.578, 6.668, 15.174], [8.284, 7.988, 20.313], [7.988, 0.899, 15.371], [1.937, 3.472, 20.6], [5.195, 3.084, 20.836], [9.582, 10.03, 13.967], [9.982, 6.953, 12.804], [8.479, 2.404, 15.855], [1.977, 6.623, 13.467], [4.941, 4.712, 17.139], [8.998, 5.031, 17.451], [7.864, 8.021, 16.842], [9.215, 7.804, 17.52], [1.77, 4.889, 20.003], [7.168, 6.792, 16.321], [4.26, 6.087, 14.382], [2.808, 8.225, 17.101], [1.384, 2.842, 14.267]]}, "notes_on_the_results": {"known_limit": "Where our DFT code holds a lanthanide's 4f shell in the core, it uses pslibrary's PAW files with an added f projector. That projector was set by agreement with VASP, so a repeat in VASP isn't wholly independent. "}, "run_times": ["melt and quench of 2 cells with the learned potential PET-MAD, 64 runs (170 atoms): 2,519 to 5,143 s each on 4 vCPUs (AMD EPYC, Intel Xeon).", "r²SCAN relaxation in our DFT code, 127 runs (170 atoms): 147 to 1,183 s each on 16 vCPUs (AMD EPYC, Intel Xeon).", "HSE06 single point in our DFT code, 4 runs (170 atoms): 701 to 963 s each on 16 vCPUs (Intel Xeon).", "r²SCAN relaxation in our DFT code (170 atoms): 905 s on 16 vCPUs (Intel Xeon)."]}